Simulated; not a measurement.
{"formula": "ErZn3P3", "space_group": "P6_3/mmc", "property": "effective masses", "method": {"name": "r²SCAN without spin–orbit coupling or phonons, as the bare bands' conductivity masses, averaged over each edge's carriers at 300 K", "program": "Our DFT code and BoltzTraP2 26.3.1"}, "notes": ["A carrier's mass is the harmonic mean over directions.", "The distance to the next band is the least at one k-point, among the states within 0.1 eV of the edge.", "Real 4f levels, which are left out, can lie within the gap, and then take the place of a band edge.", "Spin–orbit coupling splits a degenerate valence top, and can make the holes' density-of-states mass lighter.", "The remaining notes are on the crystal's structure and ground state.", "Er is calculated as trivalent, with its 4f electrons held in the core, so their moment and levels are left out. Its PAW file is pslibrary's, regenerated with an added f projector that was set by agreement with VASP."], "caution": "Some of these results are doubtful; see the notes after them.", "values": {"electron_mass_mₑ": 0.49, "electron_masses_by_direction_mₑ": {"in the ab plane": 0.34, "along c": 3.8}, "electron_density_of_states_mass_mₑ": 2.4, "effective_density_of_conduction_states_at_300_K_per_cm3": 9.1e+19, "conduction_bottom_at": "M", "distance_to_the_next_conduction_band_eV": 0.0, "hole_mass_mₑ": 0.43, "hole_masses_by_direction_mₑ": {"in the ab plane": 0.36, "along c": 0.78}, "hole_density_of_states_mass_mₑ": 0.72, "effective_density_of_valence_states_at_300_K_per_cm3": 1.5e+19, "valence_top_at": "Γ", "distance_to_the_next_valence_band_eV": 0.0}, "structure": {"cell": {"a": 3.957, "c": 19.707}, "sites": [["Er", "2a", 0, 0, 0], ["Zn", "2c", "1/3", "2/3", 0.25], ["Zn", "4f", "1/3", "2/3", 0.6285], ["P", "2d", "1/3", "2/3", 0.75], ["P", "4f", "1/3", "2/3", 0.0835]], "relaxed_in": "r²SCAN", "starting_structure": "a calculated one from the Materials Project"}, "ground_state": {"method": "r²SCAN", "program": "our DFT code", "energy_above_hull_meV_per_atom": 0, "magnetic_order_without_4f_moments": "none"}, "notes_on_the_results": {"notes": ["Two bands meet at the valence top, to within 5 meV.", "The gap of these bands, 0.49 eV, is well under HSE06's, 0.83, so their edges may be other states than the real ones, or have other shapes.", "The remaining notes are on the crystal's structure and ground state.", "In r²SCAN, a gap as narrow as this crystal's is often half the real one, or less."], "on_the_method": {"known_error": "These bands' gap is far from HSE06's, which our tests don't cover, and a light band's mass can then be off by a factor of two or more."}}, "run_times": {"this_property": ["Our DFT code, r²SCAN single point with band energies, 2 runs (14 atoms, 128 k-points): 23 s (bands at 22 k-points) and 30 s (bands at 32 k-points) on 4 vCPUs (Intel Xeon).", "Our DFT code, r²SCAN single point with band energies, 4 runs (14 atoms, 128 k-points): from 15 s (bands at 111 k-points) to 19 s (bands at 320 k-points) on 16 vCPUs (Intel Xeon), summing to 70 s.", "BoltzTraP2, band interpolation and Boltzmann transport (14 atoms, 7 bands, 296 irreducible k-points): 35 s on 4 vCPUs (AMD EPYC).", "Together these used 25 vCPU-minutes."]}}